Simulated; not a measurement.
{"formula": "Fe7C3", "space_group": "Pnma", "property": "formation and cohesive energy", "units": {"formation energy": "eV per atom", "cohesive energy": "eV per atom"}, "notes": ["These energies are for 0 K, without zero-point motion, and without spin–orbit coupling unless their method names it.", "The starting structure is a calculated one from the Materials Project, with 40 atoms in the primitive cell.", "Each ground state has the lowest of a few collinear magnetic orders, which needn't be the real crystal's.", "A method without structure_from relaxed the crystal itself. Its time sums all of its runs on this crystal, with any search of magnetic orders. A method with structure_from starts from that ground state, whose runs its time leaves out, and so does one with relaxed_again_from, which then relaxes the crystal by its own method. Runs on elements and free atoms, which many crystals share, are mostly left out too. Machines differ, so like runs' times can differ severalfold. K-points are counted before symmetry."], "caution": "Some of these results are doubtful; see the notes after them.", "calculated": {"the local density approximation": [{"method": "LDA", "program": "our DFT code", "notes": ["Its PAW files were made for PBE, and in tests two programs' LDA formation energies typically differed by 0.01 eV per atom, and by 0.02 in oxides."], "values": {"formation energy": 0.008}, "magnetic_order": "ferromagnetic", "vCPU_hours": 44, "longest_run": "Our DFT code, LDA single point (80 atoms, 48 k-points, spin-polarised, light settings): 15 min on 32 vCPUs (AMD EPYC)"}], "GGAs": [{"method": "BLYP", "program": "our DFT code", "values": {"formation energy": 0.159}, "magnetic_order": "ferromagnetic", "vCPU_hours": 485, "longest_run": "Our DFT code, BLYP relaxation (80 atoms, 48 k-points, spin-polarised, 13 steps): 10 h on 32 vCPUs (AMD EPYC)"}, {"method": "PBE", "program": "our DFT code", "values": {"formation energy": 0.055}, "magnetic_order": "ferromagnetic", "vCPU_hours": 111, "longest_run": "Our DFT code, PBE single point (80 atoms, 48 k-points, spin-polarised, light settings): 44 min on 32 vCPUs (AMD EPYC)"}, {"method": "PBEsol", "program": "our DFT code", "values": {"formation energy": -0.018}, "magnetic_order": "ferromagnetic", "vCPU_hours": 95, "longest_run": "Our DFT code, PBEsol single point (80 atoms, 48 k-points, spin-polarised, light settings): 37 min on 32 vCPUs (Intel Xeon)", "notes_on_the_results": {"notes": ["Its formation energy is from hcp Fe (space group P6_3/mmc, antiferromagnetic in PBEsol, unlike the real metal; PBEsol puts this form 37 meV per atom lower than bcc Fe) and graphite (space group P6_3/mmc)."]}}, {"method": "revPBE", "program": "our DFT code", "values": {"formation energy": 0.09}, "magnetic_order": "ferromagnetic", "vCPU_hours": 106, "longest_run": "Our DFT code, revPBE single point (40 atoms, 108 k-points, spin-polarised, light settings): 19 min on 32 vCPUs (Intel Xeon)"}, {"method": "RPBE", "program": "our DFT code", "values": {"formation energy": 0.103}, "magnetic_order": "ferromagnetic", "vCPU_hours": 159, "longest_run": "Our DFT code, RPBE relaxation (40 atoms, 96 k-points, spin-polarised, 13 steps): 1.9 h on 32 vCPUs (Intel Xeon)"}], "GGAs with dispersion forces": [{"method": "BEEF-vdW", "program": "VASP 6.6.1", "values": {"formation energy": 0.117}, "magnetic_order": "ferromagnetic"}, {"method": "optB88-vdW", "program": "VASP 6.6.1", "values": {"formation energy": 0.042}, "magnetic_order": "ferromagnetic, undecided"}, {"method": "PBE+D3", "program": "our DFT code", "values": {"formation energy": 0.018}, "magnetic_order": "ferromagnetic", "vCPU_hours": 150, "longest_run": "Our DFT code, PBE+D3 relaxation (40 atoms, 126 k-points, spin-polarised, 14 steps): 83 min on 32 vCPUs (AMD EPYC)"}, {"method": "rev-vdW-DF2", "program": "VASP 6.6.1", "values": {"formation energy": 0.004}, "magnetic_order": "ferromagnetic"}, {"method": "revPBE+D3", "program": "our DFT code", "values": {"formation energy": 0.014}, "magnetic_order": "ferromagnetic", "vCPU_hours": 118, "longest_run": "Our DFT code, revPBE+D3 single point (80 atoms, 48 k-points, spin-polarised, light settings): 29 min on 32 vCPUs (AMD EPYC)"}, {"method": "rVV10", "program": "VASP 6.6.1", "values": {"formation energy": 0.129}, "magnetic_order": "ferromagnetic, undecided"}, {"method": "vdW-DF-cx", "program": "VASP 6.6.1", "values": {"formation energy": -0.036}, "magnetic_order": "ferromagnetic, undecided"}, {"method": "vdW-DF2", "program": "VASP 6.6.1", "values": {"formation energy": 0.227}, "magnetic_order": "ferromagnetic"}, {"method": "vdW-DF3-opt2", "program": "VASP 6.6.1", "values": {"formation energy": -0.003}, "magnetic_order": "ferromagnetic, undecided"}], "meta-GGAs": [{"method": "LAK", "program": "VASP 6.6.1", "values": {"formation energy": 0.379}, "magnetic_order": "ferromagnetic"}, {"method": "MS2", "program": "VASP 6.6.1", "notes": ["In our tests on magnetic metals, MS2's runs in VASP on one structure settled in states up to 0.17 eV per atom apart."], "values": {"formation energy": 0.176}, "magnetic_order": "ferromagnetic, undecided"}, {"method": "OFR2", "program": "VASP 6.6.1", "notes": ["In our tests this functional took one or more elements, which it isn't run on, to energies that seem too low by over 0.1 eV per atom. A compound could do the same."], "values": {"formation energy": 0.054}, "magnetic_order": "ferromagnetic"}, {"method": "r²SCAN", "program": "our DFT code", "values": {"formation energy": 0.189, "cohesive energy": 5.36}, "magnetic_order": "ferromagnetic", "vCPU_hours": 18, "longest_run": "Our DFT code, r²SCAN single point with band energies (40 atoms, 240 k-points, bands at 130 k-points, spin-polarised): 8.1 min on 16 vCPUs (AMD EPYC)"}, {"method": "r²SCAN", "program": "VASP 6.6.1", "values": {"formation energy": 0.188, "cohesive energy": 5.36}, "magnetic_order": "ferromagnetic"}, {"method": "r²SCAN+D3", "program": "our DFT code", "values": {"formation energy": 0.171}, "magnetic_order": "ferromagnetic", "vCPU_hours": 19, "longest_run": "Our DFT code, r²SCAN+D3 single point with band energies (40 atoms, 240 k-points, bands at 130 k-points, spin-polarised): 5.2 min on 16 vCPUs (AMD EPYC)"}, {"method": "r²SCAN+D4", "program": "our DFT code", "values": {"formation energy": 0.171}, "magnetic_order": "ferromagnetic", "vCPU_hours": 34, "longest_run": "Our DFT code, r²SCAN+D4 relaxation (40 atoms, 112 k-points, spin-polarised, 8 steps): 36 min on 32 vCPUs (AMD EPYC)"}, {"method": "r²SCAN+rVV10", "program": "our DFT code", "values": {"formation energy": 0.163, "cohesive energy": 5.6}, "magnetic_order": "ferromagnetic", "vCPU_hours": 43, "longest_run": "Our DFT code, r²SCAN+rVV10 relaxation (40 atoms, 112 k-points, spin-polarised, 9 steps): 50 min on 32 vCPUs (AMD EPYC)"}], "hybrid functionals": [{"method": "B3LYP", "program": "our DFT code", "caution": "Some of these results are doubtful; see the notes after them.", "values": {"formation energy": 0.376}, "magnetic_order": "antiferromagnetic", "vCPU_hours": 411, "longest_run": "Our DFT code, B3LYP relaxation (40 atoms, 30 k-points, spin-polarised, 22 steps): 6.5 h on 32 vCPUs (AMD EPYC)"}, {"method": "HSE06", "program": "our DFT code", "caution": "Some of these results are doubtful; see the notes after them.", "values": {"formation energy": 0.335}, "magnetic_order": "antiferromagnetic, undecided", "vCPU_hours": 315, "longest_run": "Our DFT code, HSE06 relaxation (40 atoms, 30 k-points, spin-polarised, 25 steps): 5.4 h on 32 vCPUs (Intel Xeon)"}, {"method": "HSE06+D3", "program": "our DFT code", "values": {"formation energy": 0.259}, "magnetic_order": "antiferromagnetic", "vCPU_hours": 208, "longest_run": "Our DFT code, HSE06+D3 relaxation (40 atoms, 30 k-points, spin-polarised, 12 steps): 1.9 h on 32 vCPUs (Intel Xeon)"}, {"method": "HSEsol", "program": "our DFT code", "values": {"formation energy": 0.291}, "magnetic_order": "ferromagnetic, undecided", "vCPU_hours": 117, "longest_run": "Our DFT code, HSEsol relaxation (40 atoms, 30 k-points, spin-polarised, 16 steps): 87 min on 32 vCPUs (AMD EPYC)"}, {"method": "PBE0", "program": "our DFT code", "caution": "Some of these results are doubtful; see the notes after them.", "values": {"formation energy": 0.336}, "magnetic_order": "antiferromagnetic, undecided", "vCPU_hours": 1167, "longest_run": "Our DFT code, PBE0 relaxation (40 atoms, 30 k-points, spin-polarised, 25 steps): 8.8 h on 32 vCPUs (Intel Xeon)"}, {"method": "r²SCAN0", "program": "our DFT code", "caution": "Some of these results are doubtful; see the notes after them.", "values": {"formation energy": 0.346}, "magnetic_order": "antiferromagnetic", "vCPU_hours": 487, "longest_run": "Our DFT code, r²SCAN0 relaxation (40 atoms, 30 k-points, spin-polarised, 22 steps): 6.6 h on 32 vCPUs (AMD EPYC)"}, {"method": "r²SCANh", "program": "our DFT code", "values": {"formation energy": 0.315}, "magnetic_order": "ferromagnetic", "vCPU_hours": 125, "longest_run": "Our DFT code, r²SCANh relaxation (40 atoms, 30 k-points, spin-polarised, 13 steps): 90 min on 32 vCPUs (AMD EPYC)"}]}, "without_a_value": [{"methods": ["SCAN in VASP"], "why": "Our set-up doesn't run it."}, {"methods": ["AM05 in VASP"], "why": "It ran, and gave no value of this that we count. Its report says: Elemental C couldn't be calculated in AM05, so there is no formation energy."}, {"methods": ["optB86b-vdW in VASP"], "why": "It ran, and gave no value of this that we count. Its report says: Elemental Fe couldn't be calculated in optB86b-vdW, so there is no formation energy."}, {"methods": ["PBE+U in our DFT code"], "why": "Our set-up doesn't run it: PBE+U's Hubbard U and elements' energies were fitted to oxides, and don't hold in an alloy."}, {"methods": ["revTPSS in VASP"], "why": "It gave no result. It was stopped before it finished."}], "notes_on_the_results": {"notes_on_several_methods": [{"methods": ["B3LYP", "HSE06", "PBE0", "r²SCAN0"], "note": "Its relaxation moved far from the starting structure, so its bonding may differ from the real crystal's."}]}}